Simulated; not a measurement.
{"fragment": "H2O", "formula": "H2O", "face": "γ-TiAl(110)", "about": "Part of a network of reactions for the thermal atomic layer deposition of TiAl on itself. The slab was cut from the crystal at rev-vdW-DF2's lattice (a = 2.808, c = 4.064 Å), and is 8.4 Å thick, with its lowest 57% of atoms held and Al outermost. Its indices are those of the usual four-atom cell, whose a is √2 times that one. In rev-vdW-DF2 it had the lowest surface energy, by only 1 to 3%, of 8 endings of 5 low-index faces that aren't polar, each in its smallest cell, at chemical potentials midway between those of the film's equilibria with its two neighbouring solids. In rev-vdW-DF2's tests of this slab with Cl, CO and an adatom, a finer k-mesh than the energies' moved an energy of adsorption by up to 0.02 eV (1.3%), a wider cell (where the site was the same) by 0.02 eV (1.4%), and more held layers by 0.09 eV (6.0%), where the percentages are of those energies' mean size. The film is taken to be this form of the crystal, though it may grow in another, or be amorphous. The clean slab has no moment in rev-vdW-DF2, but r²SCAN+rVV10 has a magnetic state that is 5 meV an atom lower, which isn't used.", "method": "Plane-wave PAW DFT. rev-vdW-DF2 made the structures and vibrations, from starts that learned potentials proposed, and r²SCAN+rVV10, optB88-vdW and RPBE are single points on those structures. optB88-vdW is close kin to rev-vdW-DF2, so their agreement shows little, and RPBE has no dispersion, so it binds large fragments too weakly. A star marks what is adsorbed. Each fragment is alone in its cell on a clean face, where a film that grows is crowded and rough. Energies are electronic, with no zero-point energy unless they say so. The slab is Al48Ti36, with its lowest 48 atoms held, in a cell of 1.37 nm² by 25 Å, with a dipole correction. Its k-mesh is 2×2 shifted for structures and 3×3 for energies, which are extrapolated from a Gaussian smearing of 0.2 eV. Each energy had a search for lower electronic states. rev-vdW-DF2's also tested for a magnet, and the other methods have spin only where it found one. Free molecules and solids were relaxed in rev-vdW-DF2 too, in cells and meshes of their own, and each method has one cutoff for them and the slab. Atoms count as bonded within 1.22 times the sum of their covalent radii plus 0.1 Å, and hollows of different stacking aren't told apart. Wavenumbers are with the slab held still, so by the reduced mass the stretch of a bond to one of its atoms is too low, by up to about half where that atom is much the lighter.", "search": "The learned potential PET-MAD relaxed 32 starts, which were made by docking it at random sites. It then tried 16 changes to the lowest. Another learned potential relaxed 96 more starts. DFT relaxed 3 of the proposed structures.", "known_errors": ["Against 9 binding energies of H, O and small molecules on Ru, Rh and Ir, derived from measurements, the mean absolute error was 0.33 eV (29% of the mean size) in rev-vdW-DF2, 0.49 (43%) in r²SCAN+rVV10, 0.33 (29%) in optB88-vdW and 0.29 (25%) in RPBE. In rev-vdW-DF2, all of them were too strong. RPBE's error is mostly that of NH₃ and two alkanes, which it binds too weakly or not at all. In rev-vdW-DF2, 7 differences between them of over 0.2 eV (0.61 on average) were 25% off, and 100% had the right sign. So rev-vdW-DF2 missed our pass mark (0.2 eV and 25%, with differences under 50% off and 85% right in sign). Trends between faces are barely tested. No measured case had a halogen, a precursor or a large ligand, or was on Mo or a compound.", "A random 75 early fragments were searched again, about three times as hard and from another seed. In rev-vdW-DF2 that found a state over 0.1 eV lower (3% of a mean formation energy) in 6 of them, by at most 0.8 eV. The larger ones among them had had about 50 to 65 starts on PET-MAD, where later ones have 112."], "adsorption_energy_eV": {"reaction": "H2O(g) → H2O*", "rev-vdW-DF2": -0.54, "r²SCAN+rVV10": -0.64, "optB88-vdW": -0.54, "RPBE": -0.27, "range": "0.37 eV, 74% of their mean size (0.10 eV without RPBE)", "signs": "agree"}, "desorption": {"about": "Whole, by detailed balance with an ideal gas, assuming that every collision sticks with no barrier, on 15 sites a nm². It may react sooner. The adsorbate's atoms vibrate harmonically on a rigid slab, with imaginary modes and those under 50 cm⁻¹ raised to that, which understates the entropy of what is loosely bound.", "°C": [200, 300, 400], "rev-vdW-DF2_zero_point_change_on_adsorbing_eV": 0.07, "free_energy_of_adsorption_at_10_Pa_eV": {"rev-vdW-DF2": [0.49, 0.69, 0.89], "r²SCAN+rVV10": [0.39, 0.59, 0.79], "optB88-vdW": [0.49, 0.69, 0.89], "RPBE": [0.77, 0.97, 1.17]}, "log10_rate_constant_per_s": {"rev-vdW-DF2": [9.5, 10.3, 10.9], "r²SCAN+rVV10": [8.4, 9.4, 10.1], "optB88-vdW": [9.5, 10.3, 10.9], "RPBE": [12.4, 12.7, 12.9], "range": [4.0, 3.3, 2.8], "range_without_RPBE": [1.1, 0.9, 0.8]}}, "in_rev-vdW-DF2": {"bonded": "O to 1 Al", "bonds_to_the_slab_Å": {"O1–Al(s)": [2.08]}, "own_bonds_Å": {"O1–H2": 0.98, "O1–H3": 0.98}, "bader_charge_e": -0.12, "bader_charges_e": {"O1": -1.25, "H2": 0.57, "H3": 0.57}, "work_function_eV": {"clean": 4.29, "with_it": 4.0}, "largest_move_of_a_slab_atom_Å": 0.1, "wavenumbers_cm-1": "35 63 105 235 554 588 1545 3463 3538", "structure_Å": "O1 0.00 0.00 2.09; H2 0.63 -0.76 2.14; H3 0.57 0.80 2.17; Al(s) -0.59 0.00 0.10"}, "run_times": ["a search for a fragment's poses with the learned potential PET-MAD (87 atoms): 111 s on 16 vCPUs (AMD EPYC).", "relaxations with a learned potential, and not DFT (87 atoms): 8 s on one shared H100.", "rev-vdW-DF2 relaxation of a slab, 4 runs (84 to 87 atoms): 24 to 203 s each on 16 vCPUs (AMD EPYC, Intel Xeon).", "rev-vdW-DF2 single point on a slab, with a search for lower electronic states, 3 runs (84 to 87 atoms): 22 to 392 s each on 16 vCPUs (AMD EPYC, Intel Xeon).", "r²SCAN+rVV10 single point on a slab, with a search for lower electronic states, 2 runs (84 to 87 atoms): 85 to 213 s each on 16 vCPUs (AMD EPYC).", "optB88-vdW single point on a slab, with a search for lower electronic states, 2 runs (84 to 87 atoms): 35 to 77 s each on 16 vCPUs (AMD EPYC, Intel Xeon).", "RPBE single point on a slab, with a search for lower electronic states, 2 runs (84 to 87 atoms): 26 to 29 s each on 16 vCPUs (AMD EPYC).", "rev-vdW-DF2 force constants of an adsorbate by finite differences in the DFT code (87 atoms): 558 s on 16 vCPUs (Intel Xeon)."]}